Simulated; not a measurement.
{"formula": "C4H8K2N4NiO10", "space_group": "P2_1/c", "property": "band gap under pressure", "method": {"name": "r²SCAN+U+rVV10 (U = 2.4 eV on Ni), from cells of slightly less and more volume with the shape and atoms relaxed, at 0 K", "program": "dft", "known_error": "In our tests of r²SCAN on nine mostly stiff crystals without moments, the gap's dE/d ln V was on average 1.0 eV from the measured one and its dE/dP 7 meV per GPa, though a soft crystal's error per GPa can be many times that."}, "notes": ["The remaining notes are on the crystal's structure and ground state.", "In a compound of low-spin Fe, Co or Ni without moments, the gap in r²SCAN+U+rVV10 can be too wide as well as too narrow."], "caution": "Some of these results are doubtful; see the notes after them.", "structure": {"cell": {"a": 3.627, "b": 19.654, "c": 8.156, "beta": 104.91}, "sites": [["K", "4e", 0.0838, 0.2329, 0.6439], ["Ni", "2a", 0, 0, 0], ["C", "4e", 0.2347, 0.6325, 0.5653], ["C", "4e", 0.2724, 0.617, 0.3881], ["O", "4e", 0.0497, 0.5871, 0.7935], ["O", "4e", 0.1613, 0.5375, 0.1767], ["O", "4e", 0.3007, 0.6908, 0.6279], ["O", "4e", 0.3897, 0.6619, 0.3031], ["O", "4e", 0.3889, 0.1361, 0.4734], ["N", "4e", 0.1219, 0.578, 0.6334], ["N", "4e", 0.1574, 0.5549, 0.3426], ["H", "4e", 0.0789, 0.0111, 0.6699], ["H", "4e", 0.2937, 0.6029, 0.8769], ["H", "4e", 0.1978, 0.1002, 0.4384], ["H", "4e", 0.49, 0.142, 0.3712]], "relaxed_in": "r²SCAN+U+rVV10 (U = 2.4 eV on Ni)", "starting_structure": "a measured one from the Crystallography Open Database"}, "values": {"gap_slope_with_pressure_meV_per_GPa": 2.8, "gap_slope_with_log_volume_eV": -0.08, "least_direct_gap_slope_with_log_volume_eV": -0.18, "hydrostatic_bulk_modulus_GPa": 27.0}, "ground_state": {"method": "r²SCAN+U+rVV10", "program": "dft", "energy_above_hull_meV_per_atom": 329, "band_gap_eV": 2.61, "magnetic_order": "none"}, "notes_on_the_results": {"notes": ["With 2% less and more volume (steps of 0.02 in ln V), and the shape and atoms relaxed, the pressure changes by +0.58 and −0.50 GPa, which is a bulk modulus of 27.0 GPa. Each 1% of volume changes a by 0.69%, b by 0.14% and c by 0.15%, and the angles too.", "The r²SCAN+U+rVV10 gap changes by 0 meV when squeezed and by −3 meV when stretched, so dE/d ln V is −0.08 eV and dE/dP is 2.8 meV per GPa. The two sides differ, so that slope is rough.", "The least direct gap changes by +3 meV when squeezed and by −4 meV when stretched, so its dE/d ln V is −0.18 eV and its dE/dP is 6.5 meV per GPa.", "A slope of under 1 eV in the volume is within the method's error, so even its sign is unsure."]}, "run_times": {"this_property": ["r²SCAN+U+rVV10 relaxation in a fixed cell, 7 runs (58 atoms, 88 k-points): from 43 s (2 steps) to 1.9 min (10 steps) on 16 vCPUs (AMD EPYC), summing to 9.3 min.", "r²SCAN+U+rVV10 single point with band energies, 3 runs (58 atoms, 88 k-points, bands at 52 k-points): 39 to 54 s each on 16 vCPUs, summing to 2.2 min.", "Together these used 3.1 vCPU-hours."]}}